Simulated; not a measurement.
{"material": "amorphous Al₃₇Sr₃₅Si₂₈ oxynitride with 15% N", "family": "silicate glasses and oxynitrides", "design": {"base": "Al", "second": "Sr", "second_percent": 35, "third": "Si", "third_percent": 28, "fourth": null, "fourth_percent": 0, "nitrogen": 15}, "nominal_atomic_percent": {"Al": 15.66, "N": 8.65, "O": 49.03, "Si": 11.85, "Sr": 14.81}, "method": "One cell of this glass, which learned potentials quenched from the melt and DFT then relaxed. One cell's values scatter about the glass's. Springs kept the hot anions from pairing. So fast a quench leaves more disorder than a real glass has, and the composition may really crystallise or unmix. VASP then calculated the cells in r²SCAN+rVV10 at one k-point, without spin. A cell counts as relaxed if no force is over 0.15 eV/Å. A learned potential proposes how the ions follow a strain or a field, and directions in which it slides are pinned. That can leave one cell's modulus a fifth too high. The moduli are Voigt's averages, an upper bound. Neighbours are counted within 1.32 times the cation's usual distance to its three nearest anions, and their means are over the cations. The mean bond length averages each kind of bond's median. The formation energy is from the elements' crystals and molecules, whose runs had their own cutoff and k-meshes, with no correction. The electrons' responses are plain r²SCAN's. The spectrum is of independent electrons on a finer mesh, with the empty bands raised by HSE06's shift. Tauc's line is fitted where α is 30,000 to 200,000 per cm, and no gap is given where it ends well below the cells' lowest transitions. The index is at 633 nm, from ε∞ in a finite field, with that spectrum's dispersion.", "check_against_measurements": {"summary": "Against measurements on dense films and bulk glasses of oxides and oxynitrides, this method's mean error, and its root-mean-square error in a change, were: density 1% low and 5% (45 cases); Young's modulus 18% low and 21% (29 cases); index 1% high and 3% (34 cases); dielectric constant κ 3% low and 37% (76 cases); Tauc gap 13% low and 23% (31 cases, and 1 with no value). Over amorphous materials of all sorts, they were 1% high and 2% for 50 bond lengths, and 1% high and 13% for 53 coordination numbers. No formation energy or thermal conductivity was compared.", "properties": {"density": {"bar": "met", "least_change_taken_as_resolved": "12%"}, "Young's modulus": {"bar": "missed, with an error in a change of 21% (23% among films), against a bar of 11% and 64% for predicting no change", "least_change_taken_as_resolved": "26%"}, "refractive index": {"bar": "missed, with an error in a change of 4.1% among films, against a bar of 3.5% and 19% for predicting no change", "least_change_taken_as_resolved": "7%"}, "dielectric constant κ": {"bar": "missed, with an error in a change of 37% (45% among films), against a bar of 15% and 90% for predicting no change", "least_change_taken_as_resolved": "45%"}, "Tauc gap": {"bar": "missed, with an error in a change of 23%, against a bar of 9% and 39% for predicting no change", "least_change_taken_as_resolved": "26%"}, "mean bond length": {"bar": "missed, with an error in a change of 2.7% among films, against a bar of 2% and 22% for predicting no change", "least_change_taken_as_resolved": "4%"}, "mean coordination number": {"bar": "missed, with an error in a change of 13% (15% among films), against a bar of 10% and 69% for predicting no change", "least_change_taken_as_resolved": "17%"}}}, "atoms_in_the_cell": {"Al": 15, "N": 9, "O": 48, "Si": 12, "Sr": 15}, "density_g_per_cm3": 3.556, "youngs_modulus_gpa": 80.803, "mean_coordination": 5.024, "mean_bond_length_angstrom": 2.161, "formation_energy_ev_per_atom": -2.904, "bulk_modulus_gpa": 63.23, "shear_modulus_gpa": 31.392, "failures": [], "structure_from_the_learned_potential": {"cubic_cell_side_angstrom": 11.139, "positions_angstrom": {"Al": [[1.913, 0.725, 5.156], [2.414, 5.979, 8.441], [2.054, 1.833, 1.027], [2.289, 7.668, 6.237], [7.838, 6.813, 5.338], [2.888, 10.603, 3.192], [0.259, 0.499, 9.903], [5.498, 7.728, 5.792], [7.072, 9.473, 9.464], [8.771, 6.971, 7.925], [2.283, 7.752, 2.715], [0.548, 3.119, 3.651], [4.232, 4.269, 6.343], [5.003, 7.02, 10.135], [4.483, 8.896, 7.838]], "N": [[3.969, 7.521, 6.803], [3.614, 0.565, 4.482], [1.935, 7.096, 4.532], [10.124, 6.385, 3.197], [6.795, 6.947, 6.823], [9.795, 3.868, 9.824], [7.368, 10.281, 11.039], [10.21, 11.038, 11.053], [0.838, 7.796, 1.591]], "O": [[6.83, 10.761, 8.206], [10.19, 6.494, 9.055], [0.707, 2.418, 2.036], [1.691, 1.291, 10.519], [3.41, 9.067, 2.574], [8.37, 1.638, 10.003], [4.828, 1.256, 11.075], [3.162, 3.183, 0.857], [5.763, 3.624, 0.707], [5.383, 8.672, 9.381], [1.68, 0.574, 6.93], [5.901, 4.29, 6.972], [1.285, 6.768, 7.368], [8.101, 5.297, 8.18], [9.142, 9.65, 3.523], [1.465, 9.229, 6.5], [9.208, 7.5, 0.886], [8.298, 8.339, 8.928], [1.621, 4.434, 4.055], [3.302, 10.101, 8.338], [5.752, 6.946, 0.573], [0.767, 10.236, 8.906], [5.994, 0.959, 6.143], [9.402, 7.165, 6.209], [2.957, 4.692, 7.408], [3.961, 2.529, 6.245], [4.282, 3.254, 9.554], [8.01, 10.311, 5.859], [8.644, 2.442, 7.527], [5.605, 2.552, 4.114], [3.22, 6.119, 2.567], [3.282, 6.761, 9.805], [8.459, 1.12, 1.451], [8.12, 5.216, 4.644], [6.709, 10.643, 3.509], [5.829, 5.819, 9.185], [2.605, 0.354, 1.717], [1.198, 4.95, 9.428], [6.504, 7.489, 4.3], [10.851, 5.557, 0.412], [10.011, 3.728, 3.709], [5.511, 9.485, 6.419], [0.699, 1.995, 4.965], [4.082, 5.142, 4.805], [10.771, 1.626, 8.684], [8.136, 4.717, 2.073], [8.901, 1.014, 4.364], [1.276, 10.566, 4.058]], "Si": [[9.388, 2.498, 8.979], [10.766, 5.207, 9.864], [8.138, 10.729, 4.2], [1.82, 10.264, 7.671], [4.533, 2.875, 11.092], [10.543, 6.892, 1.62], [6.612, 10.652, 6.614], [2.708, 5.642, 4.072], [6.554, 5.581, 7.761], [4.741, 1.613, 5.123], [9.11, 5.083, 3.321], [8.567, 0.315, 0.012]], "Sr": [[2.237, 5.485, 0.488], [0.001, 5.387, 5.942], [7.667, 2.941, 5.349], [6.195, 2.026, 8.68], [3.621, 10.332, 10.964], [9.671, 3.097, 1.044], [10.181, 0.763, 6.459], [7.213, 8.656, 1.961], [10.684, 0.045, 2.373], [6.149, 1.29, 2.017], [10.396, 8.662, 10.272], [2.26, 2.641, 8.422], [5.643, 5.201, 2.646], [7.701, 5.599, 10.857], [10.894, 8.459, 4.566]]}}, "structure_relaxed_by_dft": {"cubic_cell_side_angstrom": 11.127, "positions_angstrom": {"Al": [[1.93, 0.76, 5.164], [2.37, 5.953, 8.431], [2.058, 1.825, 1.026], [2.299, 7.653, 6.226], [7.85, 6.805, 5.325], [2.893, 10.602, 3.203], [0.257, 0.495, 9.9], [5.512, 7.725, 5.773], [7.048, 9.458, 9.464], [8.751, 6.963, 7.905], [2.297, 7.744, 2.713], [0.551, 3.104, 3.632], [4.214, 4.261, 6.336], [4.976, 7.006, 10.111], [4.48, 8.884, 7.817]], "N": [[3.985, 7.503, 6.773], [3.627, 0.554, 4.494], [1.935, 7.074, 4.523], [10.132, 6.384, 3.212], [6.813, 6.947, 6.813], [9.753, 3.85, 9.851], [7.338, 10.248, 11.049], [10.177, 11.027, 11.042], [0.853, 7.778, 1.591]], "O": [[6.812, 10.757, 8.219], [10.149, 6.481, 9.08], [0.695, 2.384, 2.028], [1.697, 1.274, 10.51], [3.415, 9.064, 2.588], [8.331, 1.623, 10.004], [4.841, 1.273, 11.021], [3.165, 3.179, 0.861], [5.765, 3.638, 0.687], [5.37, 8.651, 9.361], [1.679, 0.58, 6.931], [5.887, 4.291, 6.954], [1.274, 6.762, 7.344], [8.088, 5.284, 8.18], [9.127, 9.636, 3.518], [1.477, 9.217, 6.487], [9.2, 7.487, 0.901], [8.278, 8.33, 8.921], [1.623, 4.43, 3.984], [3.305, 10.089, 8.334], [5.725, 6.941, 0.565], [0.756, 10.224, 8.892], [6.0, 0.967, 6.146], [9.408, 7.163, 6.197], [2.907, 4.68, 7.37], [3.961, 2.517, 6.257], [4.25, 3.287, 9.53], [8.016, 10.315, 5.867], [8.622, 2.42, 7.527], [5.614, 2.553, 4.114], [3.236, 6.126, 2.549], [3.254, 6.743, 9.779], [8.422, 1.099, 1.472], [8.139, 5.202, 4.653], [6.695, 10.648, 3.527], [5.812, 5.817, 9.162], [2.652, 0.361, 1.717], [1.177, 4.926, 9.425], [6.52, 7.474, 4.284], [10.842, 5.542, 0.432], [10.008, 3.721, 3.687], [5.521, 9.477, 6.407], [0.712, 2.033, 4.992], [4.077, 5.109, 4.784], [10.752, 1.627, 8.684], [8.13, 4.736, 2.069], [8.921, 1.014, 4.362], [1.271, 10.596, 4.059]], "Si": [[9.36, 2.485, 8.988], [10.734, 5.188, 9.875], [8.135, 10.726, 4.202], [1.823, 10.253, 7.665], [4.53, 2.891, 11.062], [10.543, 6.878, 1.627], [6.612, 10.647, 6.623], [2.717, 5.631, 4.046], [6.547, 5.581, 7.741], [4.745, 1.61, 5.125], [9.112, 5.083, 3.319], [8.529, 0.306, 0.023]], "Sr": [[2.234, 5.467, 0.493], [0.026, 5.387, 5.866], [7.681, 2.939, 5.338], [6.177, 2.05, 8.645], [3.654, 10.329, 10.954], [9.623, 3.07, 1.065], [10.187, 0.733, 6.457], [7.203, 8.636, 1.978], [10.663, 0.034, 2.363], [6.116, 1.29, 2.018], [10.362, 8.654, 10.266], [2.231, 2.638, 8.409], [5.64, 5.195, 2.623], [7.711, 5.645, 10.831], [10.892, 8.467, 4.572]]}}, "run_times": ["melt and quench on the learned potential PET-MAD-S 1.6 (with VASP's single points, to correct its pressure), 6 runs (97 to 104 atoms): 7,102 to 10,450 s each on 4 vCPUs (AMD EPYC).", "r²SCAN+rVV10 relaxation in VASP, 6 runs (97 to 104 atoms): 353 to 974 s each on 16 vCPUs (AMD EPYC, Intel Xeon).", "r²SCAN response to a field in VASP, 4 runs (97 to 102 atoms): 1,042 to 1,451 s each on 16 vCPUs (AMD EPYC).", "r²SCAN+rVV10 force constants in VASP, 4 runs (97 to 102 atoms): 403 to 619 s each on 16 vCPUs (AMD EPYC, Intel Xeon).", "r²SCAN+rVV10 elastic constants in VASP, 6 runs (97 to 104 atoms): 592 to 1,307 s each on 16 vCPUs (AMD EPYC, Intel Xeon).", "HSE06 levels in VASP, 4 runs (97 to 102 atoms): 141 to 295 s each on 16 vCPUs (AMD EPYC).", "r²SCAN optical spectrum in VASP, 4 runs (97 to 102 atoms): 340 to 524 s each on 16 vCPUs (AMD EPYC, Intel Xeon)."]}